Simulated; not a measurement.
{"formula": "Y2SiO5", "space_group": "P2_1/c", "property": "point defect", "of": {"defect": "O vacancy", "site": ["O", "4e", 0.292, 0.0713, 0.3404]}, "method": {"name": "r²SCAN supercell at one k-point, searched from several starting structures in PBEsol, corrected for its size, and set against HSE06's band edges", "program": "VASP 6.6.1, with our DFT code for the band edges and the permittivity, and pydefect 0.10.1 for the correction", "known_error": "Seven anion vacancies' levels were 0.6 eV from measured ones on average; formation energies were 0.5 eV off for Schottky and Frenkel pairs, nearly all in halides, and a like calculation of neutral oxygen vacancies was 0.8 eV off."}, "notes": ["Charges from +2 to −2 were calculated, in a supercell of 64 atoms whose images lie 9.6 Å apart. There, at one mean-value k-point, away from Γ, VASP relaxed eleven defect structures with PBEsol, and then, with r²SCAN, the best at each charge that the defect held. A relaxation stops, often at its first step in the second functional, once it is predicted to gain under 4 meV more in the first or 8 meV in the second, and that gain is counted. One that runs out of steps may have up to 50 meV left. The size correction (after Kumagai and Oba) uses a static permittivity of 12.0 to 13.8 by axis. Of three sites it is on the one that is lowest at a charge of +2, by 0.11 and 0.95 eV in PBEsol. Its other charges were started only there, and on another site its levels may differ. Of the five sites that O has, only three were calculated.", "The remaining notes are on the crystal's structure and ground state.", "The gap in r²SCAN is typically 20 to 30% too narrow, by our tests."], "caution": "The crystal's structure or ground state is in some doubt; see the notes after the results.", "values": {"host_band_gap_eV": 6.52, "stable_charges": [2, 0, -1, -2], "transition_levels": [{"charges": "+2/0", "above_valence_band_eV": 3.63, "below_conduction_band_eV": 2.89}, {"charges": "0/-1", "above_valence_band_eV": 5.86, "below_conduction_band_eV": 0.66}, {"charges": "-1/-2", "above_valence_band_eV": 6.12, "below_conduction_band_eV": 0.4}], "formation_energy_with_fermi_level_at_valence_band_top_eV": {"+2": -5.9, "+1": -1.81, "0": 1.37, "-1": 7.23, "-2": 13.35}, "formation_energy_with_fermi_level_in_mid_gap_eV": 0.62, "growth_for_these_energies": {"favours_the_defect": "most", "chemical_potentials_from_elements_at_0_K_eV": {"O": -4.9}, "in_equilibrium_with": ["elemental Si", "solid Y₂O₃ from the Materials Project"]}, "opposite_growth": {"chemical_potentials_from_elements_at_0_K_eV": {"O": -1.1}, "in_equilibrium_with": ["O₂ gas at 1000 K and 1 bar"], "adds_to_formation_energy_eV": 3.8}, "unpaired_electrons": {"+2": 0, "0": 0, "-1": 1, "-2": 0}, "capture_of_a_carrier": {"charge_before": 1, "captures": "electron", "zero_phonon_line_eV": 3.34, "relaxation_energy_eV": 1.35, "mean_phonon_energy_meV": 63, "huang_rhys_factor": 21.4, "classical_barrier_to_nonradiative_capture_eV": 0.74, "emission_peak_if_radiative_eV": 2.0, "emission_width_at_300_K_eV": 0.75}}, "structure": {"cell": {"a": 9.051, "b": 6.872, "c": 6.689, "beta": 106.13}, "sites": [["Y", "4e", 0.0268, 0.1253, 0.2325], ["Y", "4e", 0.3763, 0.1394, 0.0621], ["Si", "4e", 0.2995, 0.5884, 0.0277], ["O", "4e", 0.1153, 0.6352, 0.9922], ["O", "4e", 0.1139, 0.119, 0.94], ["O", "4e", 0.292, 0.0713, 0.3404], ["O", "4e", 0.3747, 0.0487, 0.728], ["O", "4e", 0.3961, 0.7188, 0.5216]], "relaxed_in": "r²SCAN", "starting_structure": "a calculated one from the Open Quantum Materials Database"}, "ground_state": {"method": "r²SCAN", "program": "our DFT code", "energy_above_hull_meV_per_atom": 12, "magnetic_order": "none"}, "notes_on_the_results": {"notes": ["Aligned by the mean electrostatic potential, HSE06's valence-band top lies 0.80 eV below r²SCAN's, and its conduction-band bottom 0.31 eV above r²SCAN's, whose gap is 5.41 eV with the supercell's settings. Unless it is said below, a deep level stays put while those edges move, so its depth changes by that edge's shift.", "The level (+2/0) takes more than one electron at once (negative U), and there the charge +1 lies 0.46 eV higher.", "At a charge of +2, its nearest Si (at first 1.65 Å away) moves about 0.7 Å outwards. At a charge of 0, its nearest Si (at first 1.65 Å away) moves about 0.2 Å inwards. At a charge of −1, with one unpaired electron and 73% of the atoms' spin on three Y, its nearest Si (at first 1.65 Å away) moves about 0.2 Å inwards. At a charge of −2, its nearest Si (at first 1.65 Å away) moves about 0.2 Å inwards.", "At a charge of +1 the defect can capture an electron from the conduction-band bottom, which frees 3.34 eV. The atoms then move, by 2.4 amu^½ Å in mass-weighted distance, and give 1.35 eV to phonons, so the emission peaks at 2.00 eV. Of that relaxation, 0.43 eV is the correction for the cell's size, mostly for the ions' polarisation beyond it. The motion and its forces are only those within the cell. By the forces that set off that motion, the phonons' mean energy is 63 meV, and so the Huang–Rhys factor is 21. That makes the band 0.69 eV wide at half its height in the cold, and 0.75 eV at 300 K. The two states' parabolas cross 0.74 eV up, which is the classical barrier to capture without light. Any error in HSE06's gap passes into these energies. This capture is at the level (+1/0), 3.18 eV above the valence-band top and 3.34 eV below the conduction-band bottom. That isn't among the levels above, since the state at a charge of +1 misses being stable by 0.46 eV where it comes nearest. In that state, with one unpaired electron and 76% of the atoms' spin on one Si, three O and one Y, its nearest Si (at first 1.65 Å away) moves about 0.05 Å inwards. Stiff modes rule the phonons' mean energy, so the Huang–Rhys factor is a lower bound. The electron is taken from its band's edge, though by this method it first traps itself in this crystal, by 0.55 eV, which would lower the zero-phonon line by as much. In our tests in GaN, this method's emission peaks were 0.15 to 0.9 eV too low.", "O₂ is taken as no richer than at 1000 K and 1 bar, and all else is at 0 K. With the Fermi level less than 2.95 eV above the valence-band top its energy is below zero, so it would form until it had pushed the Fermi level back.", "By this method, the last electron at a charge of −1 and −2 is bound hardly more deeply, if at all, than one that traps itself in the perfect crystal, which gains 0.55 eV with its self-interaction avoided. So it may belong or pass to the host, and those charges may not be stable. HSE06 often makes so wide a gap too narrow, by a few tenths of an eV or, in the widest, by over 2 eV, so levels may lie further from one edge or both than is given, and one just inside the true gap may be missed. The edges' error also passes into the formation energies of charged states, and of those with a shallow or localised carrier.", "The remaining notes are on the crystal's structure and ground state.", "The crystal lies 12 meV per atom above another structure of this formula, a measured one (COD 1542007) in space group C2/c."]}, "run_times": {"this_property": ["Our DFT code, r²SCAN single point (32 atoms, 24 k-points): 12 s on 4 vCPUs (AMD EPYC).", "Our DFT code, HSE06 single point with band energies (32 atoms, 18 k-points, bands at 2 k-points): 91 s on 16 vCPUs (AMD EPYC).", "Our DFT code, r²SCAN single point with band energies (32 atoms, 54 k-points, bands at 4 k-points): 13 s on 16 vCPUs (AMD EPYC).", "Our DFT code, r²SCAN DFPT Γ-point phonons, permittivity and Born charges with their ground state (32 atoms, 24 k-points, further k-points of its own for the field's response): 72 s on 16 vCPUs (AMD EPYC).", "pydefect, finite-size charge corrections, 15 runs: 2 to 3 s each on 4 vCPUs (AMD EPYC), summing to 36 s.", "Its runs, timed or not, include those on the perfect crystal, and any on an element, but not those behind its hull of competing phases."]}}